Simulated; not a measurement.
{"subject": "A step of wet etching: the Hf–N bond of HfF₃–NH₂, attacked in water by H₃O⁺ (hydrolysis), with 3 further water molecules", "context": "The cluster is a free molecule that stands for one site of the oxidised surface of a nitride of Hf, with no lattice to hold it. A metal starts with at most four neighbours here, fewer than it has in many solids, and so may react far more easily than its film. Its levels include its uptake of water, which is taken to be fast, so they aren't like for like with a nonmetal's. It can take up only the case's own few waters, which it shares with any second metal, so it may still have too few. The etchant is met in acid baths. Clusters and etchants are crossed systematically, so this needn't be a workable etch, and one step's rate isn't a film's etch rate.", "cluster_smiles": "[F][Hf:1]([F])([F])[NH2:2]", "etchant_smiles": "[OH3+:3]", "numbered_atoms": "1 is the centre, 2 leaves it, and 3 or an atom like it attacks. Protons on N, O, S and halogens are free to move, so the names are of the starting forms.", "total_charge": 1, "method": {"search": "A learned potential (OrbMol-v2), with a correction for the solvent that we fitted to DFT, searched at random for the complexes, intermediates and saddles, with protons passing directly or by way of the other molecules. It kept only paths on which the named etchant breaks the named bond, though a water may bind the centre too, and which leave the cluster's other bonds whole. So an attack by another of the molecules, on another bond or on a capping group may be faster. Most of that search ran on a quicker network that we taught to copy the potential, which then refined the lowest. A second search tried more of the waters on each metal, and other ways of sharing them and their protons, at the minima and saddles of the likelier paths, and a third did so again at those that then seemed to decide the barrier. DFT converged those that seemed clearly lower, and ωB97M-V chose among them. B3LYP-D4 binds each of a metal's ligands about 10 kJ/mol more weakly than ωB97M-V. That, and its liking for H₃O⁺, were then allowed for in choosing those forms, the paths and the side wells. All structures are closed shells, so no path by way of radicals, or of the solid's own electrons and holes, was searched.", "structures_and_vibrations": "B3LYP-D4 in PySCF, in a C-PCM continuum of water with SMD's radii (but at least 2 Å for metals), then converged the lowest candidates, followed each saddle downhill to both its ends by relaxations in short steps, and gave the vibrations, by differences of its forces. Its basis is def2-SVP on H to F, and def2-TZVP on heavier atoms without the main groups' f functions, with diffuse functions on N, chalcogens and halogens. Every structure, vibration and energy here is from DFT or beyond. ", "energies": "Final energies are single points by PySCF, in the def2-TZVPD basis with density fitting, in SMD's continuum of water at 25 °C, with SMD18's radii for Br and I and at least 2 Å for each metal. Elements past Kr have def2's scalar-relativistic core potentials, and there is no other relativity, no spin–orbit coupling and no counterpoise correction. The second continuum is C-PCM, with 1.2 times the van der Waals radii (1.32 Å for H, and at least 2.4 Å for metals) and no surface tensions. The values in a vacuum are on the same structures. There most ions with two or more negative charges don't bind their last electrons, which only the basis holds in. CCSD(T) is a composite estimate of its basis limit in a vacuum, with ωB97M-V's solvation energy added: Hartree–Fock in quadruple zeta, MP2's correlation extrapolated from triple and quadruple zeta (both by PySCF), and Psi4's DLPNO-CCSD(T) less its local MP2 in triple zeta, with its normal cut-offs, but for a tight one on pairs and looser ones on triples. The bases are jun-cc-pV(n+d)Z for H, B to F and Al to Cl, cc-pwCVnZ for the d block, and aug-cc-pwCVnZ less its highest diffuse shell for the heavier p block, with core potentials from Cu on. The d block's outer cores and the heavier p block's d shells are correlated, and other cores are frozen. On 14 small reactions of ours, the local approximation was 0.014 eV (0.6% of their mean size) from canonical CCSD(T) on average, and at most 0.04 eV (3%), and bound every complex a little too weakly.", "charges_and_bond_orders": "Charges, Wiberg's bond orders (both in intrinsic atomic orbitals) and frontier levels are ωB97M-V's in SMD. Atoms are numbered by their lines in that point's own structure, and angles are in degrees.", "free_energies": "A free energy adds to each method's energy the zero-point and thermal terms of a rigid rotor and harmonic oscillator, with Grimme's free-rotor entropy for soft modes, at 1 mol/L. Each state is the lowest arrangement that was found for it, with no symmetry number or entropy of conformers, so values are for one bond. Changes of conformer and of hydrogen bonds, the moves of protons away from an intermediate's centre or within the reactants' and products' complexes, and a metal's uptake of water are all taken to be fast.", "barriers_and_rates": "The barrier is the largest rise in free energy along the path, from the separate reactants, their complex, or any intermediate that is reached before that rise's top. B3LYP-D4, with estimated thermal terms, judges which minima off the path are so reached. But where such a minimum seemed deep enough to raise the barrier, and its way in lay within about 30 kJ/mol of that top, ωB97M-V at 25 °C settles it for all methods. Every method's barrier is along the path that is lowest by ωB97M-V, which needn't be its own lowest. Rates are Eyring's, with no tunnelling or recrossing. The continuum is that of pure water at 25 °C at every temperature, which is a rough stand-in for a hot or concentrated bath, and its own entropy is counted in the energy. Bringing molecules together costs a gas's entropy here, so a barrier from the separate reactants probably grows too fast with temperature, by roughly 15 kJ/mol in 100 K, and these rates give no reliable activation energy."}, "known_errors": "These calculations missed their check against measurements, in every method. On 31 measured rates of molecules in water, ωB97M-V's barriers are 13 kJ/mol (17%) off on average, which is over a hundredfold in rate. It orders 49 of 53 clearly different pairs of molecules' rates rightly, but its differences are about as far off as the measured ones are large. Against 19 etch rates of Si, Ge and their compounds, each taken as one site's barrier, it's 27 kJ/mol (30%) off, and orders only 16 of 21 clear pairs rightly, so it doesn't predict selectivities. Its 22 activation energies are 30 kJ/mol (51%) too low on average. No molecule tested an oxidation, fluoride's attack on Si, or any bond of Si or Ge but Si–O, and nothing tested HfO₂, ZrO₂, a low-k film or any III–V compound but AlN. For metals, ωB97M-V's barriers are 15 kJ/mol (29%) too low on average for eight exchanges on dissolved Al and Ga. Against nine etch rates of metals' oxides they are 44 (54%) too low, and order only 8 of 14 clear pairs rightly. Water's own path also runs in such a bath, so a barrier above water's doesn't mean that this etchant slows the step. In our own tests, three new searches in place of the one, with an earlier and less thorough way of following them up, moved 102 barriers by 4 kJ/mol (6%) on average, 13 of them by over 10, and by at most 26. Converging and vibrating the structures again in a triple-zeta basis on every atom moved 21 smaller cases' barriers by 1.2 kJ/mol (1.4%) on average, and by at most 4. The forces leave out the grid's response. Adding it, on a finer grid, moved 34 structures' free energies by 0.3 kJ/mol on average (0.4% of a typical barrier), and by at most 3.", "separate_reactants": {"about": "The zero of every level is the cluster alone at 1 mol/L, and the etchant together with its waters at 1 mol/L, each in the continuum. Its metal has taken up no more water there, so the other levels include any that it then binds.", "cluster": {"centre": "Hf2", "centre's_charge": 2.04, "centre's_neighbours": [{"atoms": "Hf2–N1", "group": "NH₂, which leaves", "length_ang": 2.023, "bond_order": 1.01, "charge": -1.0, "hydrogen_bonds_accepted": 0}, {"atoms": "Hf2–F3", "group": "F", "length_ang": 1.959, "bond_order": 0.73, "charge": -0.57, "hydrogen_bonds_accepted": 0, "angle_from_the_leaving_atom": 108}, {"atoms": "Hf2–F4", "group": "F", "length_ang": 1.95, "bond_order": 0.76, "charge": -0.55, "hydrogen_bonds_accepted": 0, "angle_from_the_leaving_atom": 107}, {"atoms": "Hf2–F5", "group": "F", "length_ang": 1.953, "bond_order": 0.75, "charge": -0.56, "hydrogen_bonds_accepted": 0, "angle_from_the_leaving_atom": 106}], "highest_filled_eV": -9.824, "lowest_empty_eV": 0.682}, "etchant_with_its_waters": {"molecules": "H₃O⁺ + 3 H₂O", "highest_filled_eV": -12.24, "imaginary_modes_counted_as_real_per_cm": ["30i"]}}, "mechanism": "hydrolysis, in which the metal's uptake of water isn't counted as a step of its own", "lowest_path_found": [{"point": "the reactants' complex", "molecules": "HfH₉NO₃F₃⁺ + H₂O", "free_energy_at_25_C_kJ_per_mol": {"ωB97M-V": -168.7, "PBE0-D3(BJ)": -142.3, "r²SCAN-D4": -161.5, "LC-ωPBE-D3(BJ)": -159.9, "CCSD(T)": -167.9, "ωB97M-V in C-PCM": -195.8}, "energy_without_thermal_terms_by_ωB97M-V_kJ_per_mol": -253.5, "centre": "Hf2", "centre's_charge": 1.88, "centre's_neighbours": [{"atoms": "Hf2–N5", "group": "NH₃, which leaves", "length_ang": 2.328, "bond_order": 0.41, "charge": -0.77, "hydrogen_bonds_accepted": 0}, {"atoms": "Hf2–F1", "group": "F", "length_ang": 1.99, "bond_order": 0.67, "charge": -0.58, "hydrogen_bonds_accepted": 0, "angle_from_the_leaving_atom": 77}, {"atoms": "Hf2–F3", "group": "F", "length_ang": 1.984, "bond_order": 0.68, "charge": -0.58, "hydrogen_bonds_accepted": 0, "angle_from_the_leaving_atom": 78}, {"atoms": "Hf2–F4", "group": "F", "length_ang": 1.986, "bond_order": 0.68, "charge": -0.58, "hydrogen_bonds_accepted": 0, "angle_from_the_leaving_atom": 77}, {"atoms": "Hf2–O7", "group": "OH₂", "length_ang": 2.309, "bond_order": 0.32, "charge": -0.69, "hydrogen_bonds_accepted": 0, "angle_from_the_leaving_atom": 135}, {"atoms": "Hf2–O8", "group": "OH₂", "length_ang": 2.287, "bond_order": 0.35, "charge": -0.7, "hydrogen_bonds_accepted": 0, "angle_from_the_leaving_atom": 128}, {"atoms": "Hf2–O9", "group": "OH₂", "length_ang": 2.304, "bond_order": 0.34, "charge": -0.7, "hydrogen_bonds_accepted": 0, "angle_from_the_leaving_atom": 139}]}, {"point": "saddle 1", "what": "Between the two ends of its descents, Hf2–N5 breaks and H15 moves from O7 to N5.", "unstable_mode_per_cm": "191i", "that_mode_mostly_changes": ["N5–H15", "Hf2–N5"], "free_energy_at_25_C_kJ_per_mol": {"ωB97M-V": -125.5, "PBE0-D3(BJ)": -91.1, "r²SCAN-D4": -116.0, "LC-ωPBE-D3(BJ)": -111.5, "CCSD(T)": -120.0, "ωB97M-V in C-PCM": -158.2}, "energy_without_thermal_terms_by_ωB97M-V_kJ_per_mol": -205.0, "centre": "Hf2", "centre's_charge": 1.86, "centre's_neighbours": [{"atoms": "Hf2–N5", "group": "NH₃, which leaves", "length_ang": 2.974, "bond_order": 0.13, "charge": -0.84, "hydrogen_bonds_accepted": 1}, {"atoms": "Hf2–F1", "group": "F", "length_ang": 1.989, "bond_order": 0.66, "charge": -0.58, "hydrogen_bonds_accepted": 0, "angle_from_the_leaving_atom": 70}, {"atoms": "Hf2–F3", "group": "F", "length_ang": 1.974, "bond_order": 0.71, "charge": -0.56, "hydrogen_bonds_accepted": 0, "angle_from_the_leaving_atom": 150}, {"atoms": "Hf2–F4", "group": "F", "length_ang": 1.991, "bond_order": 0.66, "charge": -0.59, "hydrogen_bonds_accepted": 0, "angle_from_the_leaving_atom": 69}, {"atoms": "Hf2–O6", "group": "OH₂", "length_ang": 2.33, "bond_order": 0.31, "charge": -0.69, "hydrogen_bonds_accepted": 0, "angle_from_the_leaving_atom": 127}, {"atoms": "Hf2–O7", "group": "OH₂", "length_ang": 2.26, "bond_order": 0.35, "charge": -0.7, "hydrogen_bonds_accepted": 0, "angle_from_the_leaving_atom": 62}, {"atoms": "Hf2–O8", "group": "OH₂", "length_ang": 2.321, "bond_order": 0.32, "charge": -0.69, "hydrogen_bonds_accepted": 0, "angle_from_the_leaving_atom": 121}, {"atoms": "Hf2–O9", "group": "OH₂", "length_ang": 2.294, "bond_order": 0.35, "charge": -0.67, "hydrogen_bonds_accepted": 0, "angle_from_the_leaving_atom": 69}], "other_changing_bonds": [{"atoms": "N5–H15", "length_ang": 1.945, "bond_order": 0.07}]}, {"point": "the products' complex", "molecules": "HfH₅O₃F₃ + NH₄⁺ + H₂O", "free_energy_at_25_C_kJ_per_mol": {"ωB97M-V": -182.8, "PBE0-D3(BJ)": -165.3, "r²SCAN-D4": -179.5, "LC-ωPBE-D3(BJ)": -180.5, "CCSD(T)": -184.3, "ωB97M-V in C-PCM": -216.5}, "energy_without_thermal_terms_by_ωB97M-V_kJ_per_mol": -254.2, "centre": "Hf2", "centre's_charge": 1.87, "centre's_neighbours": [{"atoms": "Hf2–N5", "group": "NH₄, which leaves", "length_ang": 4.067, "bond_order": 0, "charge": -0.61, "hydrogen_bonds_accepted": 0}, {"atoms": "Hf2–F1", "group": "F", "length_ang": 1.996, "bond_order": 0.65, "charge": -0.6, "hydrogen_bonds_accepted": 0}, {"atoms": "Hf2–F3", "group": "F", "length_ang": 1.981, "bond_order": 0.7, "charge": -0.57, "hydrogen_bonds_accepted": 0}, {"atoms": "Hf2–F4", "group": "F", "length_ang": 1.995, "bond_order": 0.65, "charge": -0.6, "hydrogen_bonds_accepted": 0}, {"atoms": "Hf2–O7", "group": "OH", "length_ang": 2.015, "bond_order": 0.79, "charge": -0.83, "hydrogen_bonds_accepted": 1}, {"atoms": "Hf2–O8", "group": "OH₂", "length_ang": 2.245, "bond_order": 0.37, "charge": -0.71, "hydrogen_bonds_accepted": 0}, {"atoms": "Hf2–O9", "group": "OH₂", "length_ang": 2.32, "bond_order": 0.31, "charge": -0.69, "hydrogen_bonds_accepted": 0}]}], "barrier": {"at_25_C_kJ_per_mol": {"ωB97M-V": 43.3, "PBE0-D3(BJ)": 51.2, "r²SCAN-D4": 45.4, "LC-ωPBE-D3(BJ)": 48.3, "CCSD(T)": 47.9, "ωB97M-V in C-PCM": 37.6}, "range_over_the_methods_kJ_per_mol": 13.6, "that_range_as_percent_of_ωB97M-V's_barrier": 31, "by_ωB97M-V_it_runs": "from the reactants' complex to saddle 1", "its_parts_by_ωB97M-V_kJ_per_mol": {"energy_in_a_vacuum": 38.1, "the_continuum": 10.3, "zero_point_energy": -5.2, "thermal_enthalpy": 0.2, "minus_T_times_entropy": -0.2}, "the_same_rise_by_the_structures'_B3LYP-D4_kJ_per_mol": 57.0}, "rates": [{"celsius": 25, "barrier_by_ωB97M-V_kJ_per_mol": 43.3, "log10_of_the_rate_per_second_with_1_mol_per_L_of_etchant": {"ωB97M-V": 5.2, "PBE0-D3(BJ)": 3.8, "r²SCAN-D4": 4.8, "LC-ωPBE-D3(BJ)": 4.3, "CCSD(T)": 4.4, "ωB97M-V in C-PCM": 6.2}}, {"celsius": 80, "barrier_by_ωB97M-V_kJ_per_mol": 43.2, "log10_of_the_rate_per_second_with_1_mol_per_L_of_etchant": {"ωB97M-V": 6.5, "PBE0-D3(BJ)": 5.3, "r²SCAN-D4": 6.2, "LC-ωPBE-D3(BJ)": 5.7, "CCSD(T)": 5.8, "ωB97M-V in C-PCM": 7.3}}, {"celsius": 160, "barrier_by_ωB97M-V_kJ_per_mol": 43.1, "log10_of_the_rate_per_second_with_1_mol_per_L_of_etchant": {"ωB97M-V": 7.8, "PBE0-D3(BJ)": 6.8, "r²SCAN-D4": 7.5, "LC-ωPBE-D3(BJ)": 7.2, "CCSD(T)": 7.2, "ωB97M-V in C-PCM": 8.4}}], "net_reaction": {"about": "That bond's reaction with the neutral reagent, between separate molecules in the continuum with no explicit water, each at 1 mol/L but for water, which is pure. Against eight measured equilibria, ωB97M-V's net reactions are 28 kJ/mol (109%) too favourable for the four in which HF replaces a borate's OH, and 6 (47%) off on average for the rest.", "smiles": "O + [NH2][Hf]([F])([F])[F] >> N + [OH][Hf]([F])([F])[F]", "free_energy_at_25_C_kJ_per_mol": {"ωB97M-V": -72.1, "PBE0-D3(BJ)": -69.2, "r²SCAN-D4": -73.9, "LC-ωPBE-D3(BJ)": -72.7, "CCSD(T)": -73.7, "ωB97M-V in C-PCM": -69.7}, "energy_without_thermal_terms_by_ωB97M-V_kJ_per_mol": -60.8}, "starts_in_the_search": 11308, "series": ["MF₃–NH₂, in which what changes is the element M", "HfF₃–NH₂ with each etchant"], "structures_ang": {"the separate cluster": ["N -0.289 0.734 0.953", "Hf 0.154 -0.450 -0.626", "F 2.086 -0.776 -0.618", "F -0.419 0.489 -2.238", "F -0.733 -2.159 -0.303", "H -0.508 1.731 0.903", "H -0.292 0.431 1.929"], "the reactants' complex": ["F 1.140 2.159 0.355", "Hf 0.766 0.210 0.205", "F 1.636 -0.913 1.591", "F 0.836 -0.696 -1.561", "N 3.016 0.372 -0.370", "O -2.687 -0.969 -1.358", "O -0.496 0.886 2.016", "O -1.037 1.123 -0.865", "O -0.823 -1.420 0.564", "H 3.434 -0.544 -0.558", "H 3.158 0.940 -1.210", "H 3.571 0.805 0.375", "H -2.629 -1.411 -2.221", "H -3.633 -0.933 -1.146", "H -0.165 1.624 2.554", "H -0.817 0.211 2.636", "H -1.494 1.848 -0.409", "H -1.738 0.484 -1.154", "H -1.552 -1.452 -0.105", "H -0.485 -2.325 0.661"], "saddle 1": ["F 0.869 -0.299 1.714", "Hf 0.489 -0.045 -0.222", "F 2.258 -0.288 -1.062", "F -0.751 -0.881 -1.536", "N -1.883 -1.193 1.157", "O 1.604 1.935 0.293", "O -1.102 1.384 0.512", "O 0.240 1.479 -1.954", "O 0.732 -2.308 0.062", "H -1.366 -2.070 1.056", "H -2.083 -1.098 2.156", "H -2.782 -1.339 0.689", "H 2.571 1.860 0.354", "H 1.318 2.397 1.098", "H -1.756 0.721 0.835", "H -1.548 1.944 -0.146", "H 0.038 1.107 -2.828", "H 0.922 2.158 -2.086", "H 1.448 -2.607 0.647", "H 0.781 -2.857 -0.739"], "the products' complex": ["F -2.168 -1.543 1.552", "Hf -0.756 -1.493 0.143", "F -0.529 -3.455 -0.010", "F 0.008 -0.989 -1.630", "N 2.374 1.035 0.739", "O 0.487 2.424 -0.952", "O 0.885 -1.224 1.281", "O -1.188 0.708 0.213", "O -2.646 -1.728 -1.181", "H 2.584 1.569 1.588", "H 3.255 0.792 0.273", "H 1.791 1.612 0.101", "H 0.322 3.370 -0.812", "H 0.566 2.315 -1.914", "H 1.845 0.155 0.987", "H 1.340 -1.892 1.813", "H -0.607 1.387 -0.235", "H -1.573 1.123 1.001", "H -2.566 -1.973 -2.118", "H -3.427 -2.194 -0.841"]}, "run_times": ["search by a learned potential (OrbMol-v2) plus a model of solvation, 5 runs (13 to 20 atoms): 116 to 1,404 s each on 16 vCPUs (AMD EPYC, Intel Xeon).", "convergence of saddles, with the descents to their ends, by B3LYP-D4 in C-PCM water, in PySCF, 2 runs (20 atoms): 386 to 457 s each on 8 vCPUs (AMD EPYC).", "relaxation of the lowest candidates by B3LYP-D4 in C-PCM water, in PySCF, 2 runs (20 atoms): 317 to 389 s each on 8 vCPUs (Intel Xeon).", "vibrations by B3LYP-D4 in C-PCM water, in PySCF, 4 runs (20 atoms): 335 to 413 s each on 16 vCPUs (AMD EPYC, Intel Xeon).", "def2-TZVPD single points in PySCF, in four functionals in SMD water, and in ωB97M-V also in C-PCM and a vacuum, 9 runs (3 to 20 atoms): 14 to 580 s each on 4 vCPUs (AMD EPYC).", "search by a learned potential (OrbMol-v2) plus a model of solvation, 4 runs (3 to 7 atoms): 10 to 144 s each on 4 vCPUs (AMD EPYC).", "relaxation of the lowest candidates by B3LYP-D4 in C-PCM water, in PySCF, 5 runs (3 to 13 atoms): 17 to 107 s each on 4 vCPUs (AMD EPYC, Intel Xeon).", "vibrations by B3LYP-D4 in C-PCM water, in PySCF, 5 runs (3 to 13 atoms): 7 to 149 s each on 4 vCPUs (AMD EPYC, Intel Xeon)."]}